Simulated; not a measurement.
{"reaction": "[Pb(C₆H₄O₂)(H₂O)₂] + C₆H₄O₂²⁻ ⇌ [Pb(C₆H₄O₂)₂]²⁻ + 2 H₂O", "what": "Binding of C₆H₄O₂²⁻, to give Pb(II) with 2 × catecholate, at a net charge of −2", "ligand": {"name": "catecholate", "as_a_neutral_molecule": "C₆H₆O₂", "SMILES_without_its_movable_protons,_and_with_its_donors_numbered": "[O-:1]c1ccccc1[O-:2]"}, "about": "An equilibrium in water at 25 °C and infinite dilution, of the sort that decides what wet etches, cleans and polishes dissolve and keep in solution. A complex here has one central atom, and is given in its lowest form found, with whatever number of bound waters that has. Ions and ligands are crossed to fill series, so many of these species would really precipitate, polymerise or react further, or form too slowly to be seen, and none of that is considered.", "series": ["Binding of C₆H₄O₂²⁻, to give M(II) with 2 × catecholate, at a net charge of −2", "Binding of L, with a charge of −2, to give Pb(II) with 2 × L, at a net charge of −2", "Binding of C₆H₄O₂²⁻, to give Pb(II) with n × catecholate, at a net charge of +2 − 2n"], "method": {"solvent": "There are two models of the water, both inside a continuum. The fuller one gives each solute 12 explicit outer waters, beyond any that are bound to its centre. The other has no outer waters. The continuum has no hydrogen bonds, and hydrates small or highly charged ions too weakly, so without outer waters a reaction that neutralises charge is often too favourable by many powers of ten.", "structures": "The learned potential OrbMol-v2, with a cheap continuum and corrections from DFT, searched the number of bound waters, the donors, the protons' places, the shape and the conformation. The lowest forms were then relaxed in B3LYP-D4 by PySCF, in C-PCM water with SMD's radii, with def2-SVP on H to F, def2-TZVP on heavier atoms (less the main groups' f functions), and diffuse functions on N, chalcogens and halogens. They were ranked by their free energy in ωB97M-V, the main method, less 8 kJ/mol for each bound water, which is our estimate of its gain from outer waters. The lowest was given outer waters, as were any close second and any likely form with one or two more bound waters, which may last only among outer ones. The lowest of those was then taken, by that method and the potential's vibrations, or by DFT's own where those were in doubt. It's used in every method. The model with no outer waters uses the form from which that cluster was begun, which needn't be its own lowest. Except under its clusters, a species is described below as it is with no outer waters.", "outer_waters": "The learned potential searched about 250 arrangements of the outer waters on that form, and B3LYP-D4 relaxed the whole of the likeliest cluster in which the solute keeps its protons and ligands. Its vibrations are from one-sided differences of DFT's forces, less the potential's estimate of their anharmonic error. A solute X has the chemical potential of X(H₂O)₁₂, less that of (H₂O)₁₂ at a twelfth of the liquid's concentration. One minimum so stands for the liquid's many arrangements. Bound waters may come off as it relaxes, which leaves more than 12 outer ones, and those further ones are subtracted at water's own chemical potential. The solute's conformation isn't searched again among the waters, so it may keep an inner hydrogen bond that they would really open. A free ligand, or an ion with only water's ligands, usually has the mean of two or three independent searches. Any CCSD(T) value with outer waters is ωB97M-V's, plus what CCSD(T) changes in the reaction without them, in which each proton is for this counted as H₃O⁺ less H₂O. There is none if a species has another form among the waters.", "free_energies": "All methods share the terms for nuclear motion: a rigid rotor with B3LYP-D4's unscaled harmonic vibrations, from differences of its forces, with Grimme's free-rotor entropy for modes under about 100 cm⁻¹. Small imaginary wavenumbers, which waters' nearly free turns often give, count as real. The terms include the spin's multiplicity and the symmetry number, which for a complex and its clusters is that of its donors on the nearest ideal polyhedron, halved if it's chiral and its ligand isn't. A linear complex has the whole molecule's, if that is larger. Other forms, conformers and orbital degeneracy aren't counted. Solutes are at 1 mol/L, and water is the pure liquid.", "energies": "Final energies are single points by PySCF, in the def2-TZVPD basis with density fitting, in SMD's continuum of water at 25 °C, with SMD18's radii for Br and I and at least 2 Å for each metal. Elements past Kr have def2's scalar-relativistic core potentials, and there is no other relativity, no spin–orbit coupling and no counterpoise correction. The second continuum is C-PCM, with 1.2 times the van der Waals radii (1.32 Å for H, and at least 2.4 Å for metals) and no surface tensions. The values in a vacuum are on the same structures. There most ions with two or more negative charges don't bind their last electrons, which only the basis holds in.", "water": "With outer waters, a water molecule's chemical potential is the step from (H₂O)₁₂ to (H₂O)₁₃, by the means of about 16 searches of each. Without them, it's that of one molecule in the continuum, at 55.34 mol/L.", "properties": "Charges, spins and Wiberg's bond orders are of ωB97M-V's orbitals in SMD, in intrinsic atomic orbitals that are built on the free atoms' Hartree–Fock orbitals. The frontier levels are that calculation's too, where the lowest empty one is often a diffuse state, and the dipole is about the centre of mass.", "tests": "Of 464 species that were searched again with twice the starts, 13 came out over 14 kJ/mol lower with outer waters, which is 2.5 powers of ten in a constant, and 13 as much higher. The largest fall was 25 kJ/mol. Of 925 searches of outer waters on ions that had several, 1 ended over 25 kJ/mol above their middle one, or the lower of two. Such a stray is left out, but wouldn't be noticed in a complex with a ligand, which nearly always has only one. In 189 reactions with no outer waters, ωB97M-V/def2-QZVPPD was 2.9 kJ/mol from the main method on average (4.2% of their free energies' mean size). In 189 reactions with no outer waters, ωB97M-V by Psi4 was 0.9 kJ/mol from the main method on average (1.3% of their free energies' mean size).", "runs": "The runs below include those on rival forms, whose warnings needn't apply to the forms that are used."}, "results": [{"model": "with 12 outer waters", "equation": "[Pb(C₆H₄O₂)(H₂O)₂] + C₆H₄O₂²⁻ ⇌ [Pb(C₆H₄O₂)₂]²⁻ + 2 H₂O", "known_error": "Against 553 binding constants that were measured, or follow from measured constants, ωB97M-V's values with 12 outer waters were 2.5 powers of ten off on average (50% of their mean size), with a mean error of +1.8. The other methods' average misses were: PBE0-D3(BJ) 3.3, r²SCAN-D4 2.9, CCSD(T) 2.5 (on 131). Between like-charged cases that differ only in the ion or the ligand, the 2741 changes were off by 67% of their measured mean size, and 92% of the 1754 of a power of ten or more had the right sign. Within one oxidation state, the 2708 changes were off by 67% of their measured mean size, and 92% of the 1736 of a power of ten or more had the right sign. The check of ωB97M-V, whose marks were 2 powers of ten, 50% and 85%, was missed. For the 172 with a ligand that we class, like this one, as binding by two donors, the mean error was +2.3, with a standard deviation of 1.8. For the 9 with this case's charges, the mean error was +1.2, with a standard deviation of 2.5. For the 24 with this ion, the mean error was +0.6, with a standard deviation of 2.6. For the 9 with this ligand, the mean error was +2.7, with a standard deviation of 2.2.", "scatter": "Independent searches of one solute's outer waters scatter by about 6 kJ/mol, which here is a standard deviation of about 1.5 in the value.", "log₁₀ K of binding": {"ωB97M-V": 8.0, "PBE0-D3(BJ)": 6.5, "r²SCAN-D4": 6.1}, "agreement": "The 3 methods agree in sign, and span 1.9, or 24% of ωB97M-V's value. They share the structures and the model of the water, whose errors aren't in that spread."}, {"model": "with no outer waters", "equation": "[Pb(C₆H₄O₂)(H₂O)₂] + C₆H₄O₂²⁻ ⇌ [Pb(C₆H₄O₂)₂]²⁻ + 2 H₂O", "known_error": "Against 553 binding constants that were measured, or follow from measured constants, ωB97M-V's values with no outer waters were 9.3 powers of ten off on average (185% of their mean size), with a mean error of +9.3. The other methods' average misses were: PBE0-D3(BJ) 10.0, r²SCAN-D4 10.1, LC-ωPBE-D3(BJ) 10.4, CCSD(T) 9.1 (on 188). Between like-charged cases that differ only in the ion or the ligand, the 2741 changes were off by 121% of their measured mean size, and 93% of the 1754 of a power of ten or more had the right sign. Within one oxidation state, the 2708 changes were off by 120% of their measured mean size, and 93% of the 1736 of a power of ten or more had the right sign. The check of ωB97M-V, whose marks were 2 powers of ten, 50% and 85%, was missed. For the 172 with a ligand that we class, like this one, as binding by two donors, the mean error was +9.8, with a standard deviation of 4.6. For the 9 with this case's charges, the mean error was +9.2, with a standard deviation of 4.6. For the 24 with this ion, the mean error was +7.2, with a standard deviation of 5.2. For the 9 with this ligand, the mean error was +15.7, with a standard deviation of 6.3.", "log₁₀ K of binding": {"ωB97M-V": 14.3, "PBE0-D3(BJ)": 13.7, "r²SCAN-D4": 14.8, "LC-ωPBE-D3(BJ)": 14.1}, "agreement": "The 4 methods agree in sign, and span 1.1, or 8% of ωB97M-V's value. They share the structures and the model of the water, whose errors aren't in that spread.", "in_another_continuum": {"ωB97M-V in C-PCM": 21.9}}], "free_energy's_parts_kJ_per_mol": {"ωB97M-V energy in a vacuum": -346.1, "ωB97M-V SMD solvation": 264.2, "B3LYP-D4 nuclear motion, with spin and symmetry": 0.5, "total with no outer waters": -81.4, "ωB97M-V change to the model with outer waters": 35.8, "total with 12 outer waters": -45.6}, "species": [{"species": "[Pb(C₆H₄O₂)(H₂O)₂]", "spin": "singlet", "coordination_number": 4, "shape": "distorted seesaw", "opposite_each_other": ["H₂O and H₂O"], "bonds_to_the_centre": [{"donor": "phenolic O of C₆H₄O₂", "B3LYP-D4_lengths_Å": [2.268, 2.272], "ωB97M-V_bond_orders": [0.48, 0.48]}, {"donor": "H₂O", "B3LYP-D4_lengths_Å": [2.704, 2.705], "ωB97M-V_bond_orders": [0.17, 0.17]}], "ωB97M-V_charges_e": {"Pb": 1.24, "C₆H₄O₂": -1.42, "H₂O, on average": 0.09}, "most_positive_proton": {"on": "O", "ωB97M-V_charge_e": 0.421, "B3LYP-D4_bond_length_Å": 0.971}, "ωB97M-V_levels_eV": {"highest filled": -7.293, "lowest empty": 0.777}, "ωB97M-V_dipole_D": 9.63, "ωB97M-V_SMD_solvation_energy_kJ_per_mol": -140.0, "B3LYP-D4_zero_point_energy_kJ_per_mol": 346.2, "symmetry_number": 2, "searched": {"relaxations by the learned potential": 528, "constitutions ranked by DFT": 62, "forms that DFT began to relax": 16}, "other_forms": [{"form": "[Pb(C₆H₄O₂)(H₂O)]", "spin": "singlet", "shape": "trigonal pyramidal", "donors": {"phenolic O of C₆H₄O₂": 2, "H₂O": 1}, "free_energy_above_it_with_no_outer_waters_kJ_per_mol": {"ωB97M-V": -5.6, "PBE0-D3(BJ)": -6.9, "r²SCAN-D4": -3.7, "LC-ωPBE-D3(BJ)": -7.6}}, {"form": "[Pb(C₆H₄O₂)]", "spin": "singlet", "shape": "bent", "donors": {"phenolic O of C₆H₄O₂": 2}, "free_energy_above_it_with_no_outer_waters_kJ_per_mol": {"ωB97M-V": -0.7, "PBE0-D3(BJ)": -3.4, "r²SCAN-D4": 4.7, "LC-ωPBE-D3(BJ)": -4.1}}], "forms_compared_with_outer_waters": {"about": "Each is from its own search, and as DFT left it. Their free energies are by ωB97M-V and the learned potential's vibrations, and are unsure by about 10 kJ/mol. ", "forms": [{"form": "[Pb(C₆H₄O₂)(H₂O)₂]", "spin": "singlet", "shape": "seesaw", "donors": {"phenolic O of C₆H₄O₂": 2, "H₂O": 2}, "free_energy_kJ_per_mol": 0}, {"form": "[Pb(C₆H₄O₂)(H₂O)]", "spin": "singlet", "shape": "trigonal pyramidal", "donors": {"phenolic O of C₆H₄O₂": 2, "H₂O": 1}, "free_energy_kJ_per_mol": 6}, {"form": "[Pb(C₆H₄O₂)(H₂O)₃]", "spin": "singlet", "shape": "square pyramidal", "donors": {"phenolic O of C₆H₄O₂": 2, "H₂O": 3}, "free_energy_kJ_per_mol": 8}]}, "its_clusters_with_outer_waters": [{"hydrogen_bonds_given_to_the_outer_waters": 4, "hydrogen_bonds_taken_from_them": 5, "ωB97M-V_charge_on_them_e": -0.08, "B3LYP-D4_bonds_to_the_centre_Å": {"phenolic O of C₆H₄O₂": [2.291, 2.312], "H₂O": [2.646, 2.665]}, "ωB97M-V_chemical_potential_less_that_with_no_outer_waters_kJ_per_mol": -16.0}]}, {"species": "C₆H₄O₂²⁻", "spin": "singlet", "ωB97M-V_most_negative_donor's_charge_e": -0.92, "ωB97M-V_levels_eV": {"highest filled": -6.271, "lowest empty": 1.374}, "ωB97M-V_dipole_D": 12.17, "ωB97M-V_SMD_solvation_energy_kJ_per_mol": -926.7, "B3LYP-D4_zero_point_energy_kJ_per_mol": 218.0, "symmetry_number": 2, "searched": {"relaxations by the learned potential": 132, "constitutions ranked by DFT": 1, "forms that DFT began to relax": 3}, "its_clusters_with_outer_waters": [{"hydrogen_bonds_given_to_the_outer_waters": 0, "hydrogen_bonds_taken_from_them": 6, "ωB97M-V_charge_on_them_e": -0.68, "ωB97M-V_chemical_potential_less_that_with_no_outer_waters_kJ_per_mol": -67.7}, {"hydrogen_bonds_given_to_the_outer_waters": 0, "hydrogen_bonds_taken_from_them": 6, "ωB97M-V_charge_on_them_e": -0.68, "ωB97M-V_chemical_potential_less_that_with_no_outer_waters_kJ_per_mol": -67.4}, {"hydrogen_bonds_given_to_the_outer_waters": 0, "hydrogen_bonds_taken_from_them": 6, "ωB97M-V_charge_on_them_e": -0.65, "ωB97M-V_chemical_potential_less_that_with_no_outer_waters_kJ_per_mol": -65.4}]}, {"species": "[Pb(C₆H₄O₂)₂]²⁻", "spin": "singlet", "coordination_number": 4, "shape": "distorted seesaw", "bonds_to_the_centre": [{"donor": "phenolic O of C₆H₄O₂", "B3LYP-D4_lengths_Å": [2.331, 2.332, 2.434, 2.435], "ωB97M-V_bond_orders": [0.41, 0.41, 0.33, 0.33]}], "ωB97M-V_charges_e": {"Pb": 1.09, "C₆H₄O₂, on average": -1.54}, "ωB97M-V_levels_eV": {"highest filled": -6.816, "lowest empty": 1.009}, "ωB97M-V_dipole_D": 8.05, "ωB97M-V_SMD_solvation_energy_kJ_per_mol": -740.9, "B3LYP-D4_zero_point_energy_kJ_per_mol": 446.7, "symmetry_number": 1.0, "searched": {"relaxations by the learned potential": 264, "constitutions ranked by DFT": 32, "forms that DFT began to relax": 9}, "B3LYP-D4_harmonic_wavenumbers_cm⁻¹": "12 37 44 73 128 137 158 166 180 199 202 307 313 431 444 477 478 505 509 581 583 591 593 604 606 748 748 753 754 787 789 856 857 871 872 924 926 967 967 1047 1047 1106 1106 1140 1141 1228 1228 1275 1281 1287 1289 1342 1342 1461 1462 1507 1509 1600 1600 1607 1608 3148 3148 3153 3153 3164 3164 3178 3178", "B3LYP-D4_atoms_Å": "Pb 0.000 0.000 0.000; O -0.239 -2.419 -0.147; C 0.176 -2.905 -1.314; C -0.078 -4.231 -1.715; C 0.380 -4.736 -2.943; C 1.106 -3.910 -3.804; C 1.368 -2.580 -3.432; C 0.920 -2.053 -2.209; O 1.163 -0.785 -1.861; H -0.646 -4.873 -1.033; H 0.165 -5.773 -3.218; H 1.469 -4.289 -4.764; H 1.933 -1.922 -4.100; O -0.183 1.955 -1.438; C -1.137 1.826 -2.357; C -1.262 2.710 -3.446; C -2.281 2.569 -4.402; C -3.202 1.526 -4.283; C -3.097 0.626 -3.209; C -2.086 0.747 -2.241; O -1.982 -0.116 -1.223; H -0.536 3.525 -3.530; H -2.348 3.277 -5.233; H -4.001 1.402 -5.020; H -3.810 -0.198 -3.108", "its_clusters_with_outer_waters": [{"hydrogen_bonds_given_to_the_outer_waters": 0, "hydrogen_bonds_taken_from_them": 8, "ωB97M-V_charge_on_them_e": -0.69, "B3LYP-D4_bonds_to_the_centre_Å": {"phenolic O of C₆H₄O₂": [2.351, 2.358, 2.456, 2.461]}, "ωB97M-V_chemical_potential_less_that_with_no_outer_waters_kJ_per_mol": -65.0}], "the_first_cluster's_B3LYP-D4_atoms_Å": "Pb 0.000 0.000 0.000; O -0.286 -2.413 0.387; C -0.044 -3.172 -0.692; C -0.154 -4.573 -0.658; C 0.100 -5.352 -1.796; C 0.482 -4.734 -2.990; C 0.602 -3.337 -3.042; C 0.333 -2.543 -1.917; O 0.385 -1.197 -1.986; H -0.445 -5.046 0.283; H 0.003 -6.440 -1.741; H 0.690 -5.329 -3.883; H 0.890 -2.840 -3.971; O -0.483 1.813 -1.585; C -1.771 1.905 -1.946; C -2.221 2.869 -2.864; C -3.575 2.963 -3.217; C -4.502 2.086 -2.649; C -4.072 1.112 -1.736; C -2.720 0.998 -1.373; O -2.300 0.048 -0.519; H -1.486 3.553 -3.296; H -3.898 3.725 -3.931; H -5.561 2.151 -2.913; H -4.789 0.419 -1.288; O -1.488 -0.728 -3.847; H -0.804 -0.809 -3.124; H -2.026 0.038 -3.592; O 0.523 -0.513 -5.759; H 1.233 -0.365 -5.087; H -0.289 -0.536 -5.204; O 2.236 -0.092 -3.621; H 2.059 0.869 -3.489; H 1.597 -0.533 -3.001; O -3.677 -2.266 -0.934; H -3.324 -2.662 -1.762; H -3.168 -1.422 -0.817; O 0.174 3.798 0.112; H 0.063 3.410 0.992; H -0.076 3.065 -0.512; O 1.439 2.537 -3.235; H 0.684 2.305 -2.615; H 2.027 3.102 -2.712; O -2.647 -5.759 2.045; H -3.321 -5.871 2.731; H -2.652 -4.788 1.842; O -2.612 -3.095 1.454; H -3.120 -2.947 0.620; H -1.684 -2.870 1.154; O -3.167 -0.341 2.038; H -3.026 -1.311 2.031; H -2.917 -0.090 1.115; O 1.496 -2.773 2.350; H 1.184 -2.217 3.078; H 0.821 -2.643 1.628; O -2.678 -3.187 -3.394; H -1.891 -3.743 -3.267; H -2.301 -2.303 -3.620; O 0.777 -3.068 -6.739; H 0.883 -2.971 -7.697; H 0.695 -2.141 -6.401"}], "run_times": ["a search by a learned potential (OrbMol-v2, with a cheap continuum), with single points by B3LYP-D4 in C-PCM water in PySCF, 3 runs (3 to 25 atoms): 18 to 581 s each on 8 vCPUs (AMD EPYC).", "relaxation of the likeliest forms by B3LYP-D4 in C-PCM water, in PySCF, 3 runs (22 to 28 atoms): 415 to 829 s each on 8 vCPUs (AMD EPYC, Intel Xeon).", "a search by a learned potential (OrbMol-v2, with a cheap continuum), with single points and forces by B3LYP-D4 in C-PCM water in PySCF, 2 runs (25 to 31 atoms): 688 to 925 s each on 8 vCPUs (AMD EPYC, Intel Xeon).", "relaxation of the likeliest forms by B3LYP-D4 in C-PCM water, in PySCF, 2 runs (3 to 12 atoms): 17 to 85 s each on 4 vCPUs (AMD EPYC).", "vibrations by B3LYP-D4 in C-PCM water, in PySCF, 2 runs (3 to 12 atoms): 5 to 221 s each on 4 vCPUs (AMD EPYC).", "def2-TZVPD single points in PySCF, in four functionals in SMD water, and in ωB97M-V also in C-PCM and a vacuum, 8 runs (3 to 19 atoms): 11 to 613 s each on 4 vCPUs (AMD EPYC).", "vibrations by B3LYP-D4 in C-PCM water, in PySCF, 4 runs (13 to 25 atoms): 124 to 1,159 s each on 16 vCPUs (AMD EPYC, Intel Xeon).", "a search for forms with more bound waters by a learned potential (OrbMol-v2, with a cheap continuum), with single points by B3LYP-D4 in C-PCM water in PySCF, 2 runs (25 to 31 atoms): 159 to 185 s each on 8 vCPUs (AMD EPYC, Intel Xeon).", "a search of outer waters by a learned potential (OrbMol-v2, with a cheap continuum), 8 runs (48 to 64 atoms): 1,015 to 2,390 s each on 32 vCPUs (AMD EPYC).", "relaxation with outer waters by B3LYP-D4 in C-PCM water, in PySCF, 6 runs (48 to 61 atoms): 545 to 1,751 s each on 16 vCPUs (AMD EPYC, Intel Xeon).", "def2-TZVPD single points in PySCF, in three functionals in SMD water, 4 runs (52 to 61 atoms): 700 to 1,886 s each on 32 vCPUs (AMD EPYC).", "vibrations with outer waters by B3LYP-D4 in C-PCM water, in PySCF, 11 runs (48 to 61 atoms): 985 to 6,807 s each on 32 vCPUs (AMD EPYC, Intel Xeon).", "def2-TZVPD single points in PySCF, in three functionals in SMD water, 3 runs (48 atoms): 778 to 1,150 s each on 16 vCPUs (AMD EPYC, Intel Xeon).", "a search by a learned potential (OrbMol-v2, with a cheap continuum), with single points and forces by B3LYP-D4 in C-PCM water in PySCF (40 atoms): 1,927 s on 16 vCPUs (AMD EPYC).", "relaxation of the likeliest forms by B3LYP-D4 in C-PCM water, in PySCF (34 atoms): 1,973 s on 16 vCPUs (AMD EPYC).", "def2-TZVPD single points in PySCF, in four functionals in SMD water, and in ωB97M-V also in C-PCM and a vacuum, 4 runs (25 to 28 atoms): 1,159 to 1,660 s each on 8 vCPUs (AMD EPYC, Intel Xeon).", "relaxation with outer waters by B3LYP-D4 in C-PCM water, in PySCF, 2 runs (61 to 64 atoms): 1,271 to 1,816 s each on 32 vCPUs (AMD EPYC).", "def2-TZVPD single points in PySCF, in three functionals in SMD water (64 atoms): 1,401 s on 60 vCPUs (Intel Xeon)."]}